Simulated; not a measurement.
{"formula": "C14H13N3O3", "space_group": "Cc", "property": "effective masses", "method": {"name": "r²SCAN+rVV10 without spin–orbit coupling or phonons, as the bare bands' conductivity masses, averaged over each edge's carriers at 300 K", "program": "The DFT code and BoltzTraP2 26.3.1"}, "notes": ["A carrier's mass is the harmonic mean over directions.", "The distance to the next band is the least at one k-point, among the states within 0.1 eV of the edge.", "Coordinates of k are in the reciprocal axes of the conventional cell."], "caution": "The crystal's structure or ground state is in some doubt; see the notes after the results.", "values": {"electron_mass_mₑ": 6.1, "electron_masses_by_direction_mₑ": {"at 28° from the normal to the ab plane": 2.9, "at 7° from [10−1]": 10, "along b": 20}, "electron_density_of_states_mass_mₑ": 7.8, "effective_density_of_conduction_states_at_300_K_per_cm3": 5.5e+20, "conduction_bottom_at": "near k = (0.62, 0.1, −0.15)", "distance_to_the_next_conduction_band_eV": 0.0, "hole_mass_mₑ": 9.9, "hole_masses_by_direction_mₑ": {"at 25° from [101]": 5.4, "along b": 11, "at 13° from [10−1]": 38}, "hole_density_of_states_mass_mₑ": 9.0, "effective_density_of_valence_states_at_300_K_per_cm3": 6.8e+20, "valence_top_at": "Γ", "distance_to_the_next_valence_band_eV": 0.0}, "structure": {"cell": {"a": 14.575, "b": 12.156, "c": 7.421, "beta": 115.05}, "sites": [["C", "4a", 0, 0.0246, 0], ["C", "4a", 0.0087, 0.1991, 0.8597], ["C", "4a", 0.0292, 0.2663, 0.3904], ["C", "4a", 0.0564, 0.3773, 0.4016], ["C", "4a", 0.0964, 0.0451, 0.1467], ["C", "4a", 0.1041, 0.2132, 0.013], ["C", "4a", 0.1539, 0.4088, 0.553], ["C", "4a", 0.3375, 0.0968, 0.0132], ["C", "4a", 0.3521, 0.408, 0.1842], ["C", "4a", 0.3743, 0.1975, 0.5999], ["C", "4a", 0.3984, 0.0839, 0.6171], ["C", "4a", 0.4397, 0.2701, 0.7403], ["C", "4a", 0.454, 0.396, 0.3538], ["C", "4a", 0.4895, 0.0477, 0.7638], ["H", "4a", 0.0099, 0.4615, 0.7776], ["H", "4a", 0.0806, 0.2086, 0.497], ["H", "4a", 0.1344, -0.0142, 0.2641], ["H", "4a", 0.1477, 0.2875, 0.0241], ["H", "4a", 0.1927, 0.3492, 0.6714], ["H", "4a", 0.2457, 0.1821, 0.3547], ["H", "4a", 0.2716, 0.1346, 0.8959], ["H", "4a", 0.3081, 0.4672, 0.8257], ["H", "4a", 0.3396, 0.1184, 0.1579], ["H", "4a", 0.4053, 0.1259, 0.0009], ["H", "4a", 0.4179, 0.3557, 0.7255], ["H", "4a", 0.4634, 0.4474, 1.0014], ["H", "4a", 0.4759, 0.2393, 0.2451], ["O", "4a", 0.2901, 0.2378, 0.4557], ["O", "4a", 0.3257, 0.0191, 0.4828], ["O", "4a", 0.3298, 0.3526, 0.0312], ["N", "4a", 0.1473, 0.1375, 0.1549], ["N", "4a", 0.1962, 0.4991, 0.0469], ["N", "4a", 0.2894, 0.4843, 0.2022]], "relaxed_in": "r²SCAN+rVV10", "starting_structure": "a measured one from the Crystallography Open Database"}, "ground_state": {"method": "r²SCAN+rVV10", "program": "dft", "energy_above_hull_meV_per_atom": 256, "magnetic_order": "none"}, "notes_on_the_results": {"notes": ["The remaining notes are on the crystal's structure and ground state.", "Its volume ends 7% smaller than in the measured structure from which it began. The calculation leaves out thermal and zero-point expansion.", "In our tests on crystals of molecules, so narrow a gap in r²SCAN+rVV10 was typically 25 to 40% narrower than HSE06's, which may itself be too narrow."], "on_the_method": {"known_error": "We have no test on crystals of molecules or on bands as narrow as its electrons' and holes', whose masses depend strongly on the functional, and whose real carriers often hop as small polarons."}}, "run_times": {"this_property": ["r²SCAN+rVV10 single point with band energies, 7 runs (66 atoms, 18 k-points): from 15 s (bands at 1 k-point) to 1.7 min (bands at 320 k-points) on 16 vCPUs, summing to 7.2 min.", "BoltzTraP2, band interpolation and Boltzmann transport (66 atoms, 4 bands, 412 irreducible k-points): 9 s on 4 vCPUs (AMD EPYC).", "Together these used 1.9 vCPU-hours."]}}